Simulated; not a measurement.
{"formula": "Ag2HfF6", "space_group": "P-62m", "property": "point defect", "of": {"defect": "Sc on Hf's site"}, "method": {"name": "HSE06 supercell at one k-point, with the atoms held where r²SCAN left them after a search in PBEsol, and corrected for its size", "program": "VASP 6.6.1, with our DFT code for the band gap and the permittivities, and pydefect 0.10.1 for the correction", "known_error": "Only two deep acceptors' levels were checked, which were 0.06 and 0.13 eV deeper than measured; it binds localised holes less deeply than our study in r²SCAN, by up to 2 eV in the widest gaps."}, "notes": ["Charges from +1 to −1 were calculated, in a supercell of 81 atoms whose images lie 10.2 Å apart. There, at one mean-value k-point, away from Γ, VASP relaxed ten defect structures with PBEsol, and then, with r²SCAN, the best at each charge that the defect held. A relaxation stops, often at its first step in the second functional, once it is predicted to gain under 4 meV more in the first or 8 meV in the second, and that gain is counted. One that runs out of steps may have up to 50 meV left. The size correction (after Kumagai and Oba) uses a static permittivity of 7.4 to 13.4 by axis.", "Where Sc has a partly filled d or f shell, its levels are less sure, since its structures and spins come from semilocal functionals, and a hybrid too can misplace such a shell.", "Only the nearest neighbours are listed, so longer bonds may be left out.", "The remaining notes are on the crystal's structure and ground state.", "r²SCAN puts Cu's and Ag's filled d levels too high, so such a compound's gap is typically 1 to 2 eV too narrow, and can close.", "With spin–orbit coupling a gap in r²SCAN is usually too narrow, so it needn't be nearer the real one than the gap without."], "caution": "Some of these results are doubtful; see the notes after them.", "structure": {"cell": {"a": 6.143, "c": 3.411}, "sites": [["Ag", "2c", "1/3", "2/3", 0], ["Hf", "1b", 0, 0, 0.5], ["F", "3f", 0.2279, 0, 0], ["F", "3g", 0.664, 0, 0.5]], "relaxed_in": "r²SCAN", "starting_structure": "a calculated one, made by putting other elements into a structure from the Materials Project or the Crystallography Open Database and relaxing it with the learned potential PET-OMat"}, "values": {"host_band_gap_eV": 4.57, "stable_charges": [0, -1], "further_charges_may_be_stable": true, "transition_levels": [{"charges": "0/-1", "above_valence_band_eV": null, "below_conduction_band_eV": null}]}, "ground_state": {"method": "r²SCAN", "program": "our DFT code", "energy_above_hull_meV_per_atom": 15, "magnetic_order": "none"}, "notes_on_the_results": {"notes": ["VASP then ran HSE06 on two of the defect's structures and on the perfect cell, with the atoms held. Those are the states that were stable in r²SCAN or might become so, with any other spin that lay lowest in PBEsol but that neither of the two could hold, and the hybrid hasn't tested any other charge. The valence-band top is the perfect cell's highest level, moved by r²SCAN's step from its k-point to the true top, and the gap of 4.6 eV is HSE06's by our DFT code. These values leave out spin–orbit coupling, which narrows the ground state's gap by 0.21 eV.", "As the Fermi level rises through the gap, the defect's charge goes from 0 to −1. (0/−1) isn't settled: at a charge of 0, the study in r²SCAN, with self-interaction taken out, traps its hole, and the hybrid binds it less than that study does, and by under 0.6 eV if at all, on a structure from that study. It isn't known whether the defect can turn positive.", "Counting from the valence-band top, the study from r²SCAN's energies, in the same gap, has (0/−1) at 1.88 eV. That study's energy at a charge of 0 isn't plain r²SCAN's, whose self-interaction tends to spread a carrier. The trapped hole's energy is taken from its orbital, as calculated in the same structure without that carrier.", "At a charge of −1, it has 9 F at 2.09 to 2.28 Å, where Hf had 9 F at 2.06 to 2.21 Å.", "With self-interaction taken out, the study in r²SCAN traps a hole 1.88 eV from the valence-band top, at a charge of 0. Methods can differ by half an eV or more on such a carrier, even on one structure.", "These further numbers aren't settled. A state at a charge of 0 isn't counted, since a carrier is bound less than in r²SCAN with its self-interaction taken out. If it is counted, then by HSE06's own states, at 0 and −1, (0/−1) lies 0.59 eV above the valence-band top.", "No starting structure put a second hole into the first one's distortion, so a state with two may lie lower than any here, which would deepen its level or add one.", "HSE06 often makes so wide a gap too narrow, by a few tenths of an eV or, in the widest, by over 2 eV, so levels may lie further from one edge or both than is given, and one just inside the true gap may be missed.", "The remaining notes are on the crystal's structure and ground state.", "The crystal lies 15 meV per atom above another structure of this formula, one built by analogy with a form of K₂HfF₆, in space group C2/c."]}, "run_times": {"this_property": ["Our DFT code, r²SCAN single point (9 atoms, 112 k-points): 7 s on 4 vCPUs (Intel Xeon 6975P-C).", "Our DFT code, HSE06 single point with band energies (9 atoms, 54 k-points, bands at 1 k-point): 14 s on 16 vCPUs (AMD EPYC).", "Our DFT code, r²SCAN single point with band energies (9 atoms, 225 k-points, bands at 4 k-points): 7 s on 4 vCPUs (Intel Xeon 6975P-C).", "Our DFT code, r²SCAN DFPT Γ-point phonons, permittivity and Born charges with their ground state (9 atoms, 112 k-points, further k-points of its own for the field's response): 44 s on 4 vCPUs (AMD EPYC).", "pydefect, finite-size charge corrections, 16 runs: 2 to 3 s each on 4 vCPUs (AMD EPYC), summing to 45 s.", "Its runs, timed or not, include those on the perfect crystal, and the semilocal search for the defect's structures."]}}